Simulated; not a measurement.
{"formula": "CsZrSe2F", "space_group": "P2_1/m", "property": "refractive index and optical absorption", "method": {"name": "r²SCAN+rVV10 by independent particles, moved to HSE06's gap, without excitons, local fields, phonons or spin–orbit coupling", "program": "dft", "known_error": "In our tests on 54 crystals with direct gaps over 1.2 eV, it missed the refractive index measured below the gap by 3% on average, while Abbe numbers were about a quarter too high, and absorption near the edge was often only half the measured."}, "notes": ["The onsets share the error of HSE06's gap. In our tests on 150 semiconductors to which it gave 1 to 4 eV, HSE06 missed the measured gap by 0.3 eV on average, and was up to about 1 eV too narrow in ionic ones.", "The remaining notes are on the crystal's structure and ground state.", "The gap in r²SCAN+rVV10 is typically 20 to 30% too narrow, by our tests."], "caution": "Some of these results are doubtful; see the notes after them.", "values": {"refractive_index_at_long_wavelengths": 2.34, "electronic_permittivity": 5.47, "refractive_index_at_589_nm": 2.74, "refractive_index_at_589_nm_by_polarisation": {"perpendicular to the bc plane": 2.17, "along c": 2.6, "along b": 3.33}, "birefringence_at_long_wavelengths": 0.56, "birefringence_at_589_nm": 1.162, "abbe_number": null, "onset_of_direct_absorption_at_1_per_μm_eV": 2.26, "onset_above_band_gap_eV": 0.21, "onset_of_direct_absorption_at_10_per_μm_eV": 2.33, "direct_absorption_at_589_nm_per_μm": 0.16, "efficiency_of_an_ideal_solar_cell_0.5_μm_thick_by_direct_absorption_percent": 16.4}, "structure": {"cell": {"a": 8.321, "b": 3.911, "c": 9.213, "beta": 109.92}, "sites": [["Cs", "2e", 0.1646, 0.25, 0.2861], ["Zr", "2e", 0.3475, 0.25, 0.8135], ["Se", "2e", 0.6194, 0.25, 0.3659], ["Se", "2e", 0.6895, 0.25, 0.9866], ["F", "2e", 0.0934, 0.25, 0.7238]], "relaxed_in": "r²SCAN+rVV10", "starting_structure": "a guess, made by putting other elements into another crystal's structure, and relaxing or resizing it with learned potentials"}, "ground_state": {"method": "r²SCAN+rVV10", "program": "dft", "energy_above_hull_meV_per_atom": 0, "magnetic_order": "none"}, "notes_on_the_results": {"notes": ["Every transition is moved up by 0.44 eV, which makes the least direct gap 2.08 eV, as in HSE06. The band gap in HSE06 is 2.05 eV, and without phonons nothing is absorbed between the two.", "The transition across r²SCAN+rVV10's least direct gap, at Γ, is forbidden or nearly so: its Kane energy 2|p|²/m is under 0.01 eV. The first transition at that point whose mean Kane energy is 1 eV or more lies 0.21 eV higher.", "Some polarisation reaches 1 per μm at 2.26 eV, and at 3.18 eV all of them do, a spread of 0.93 eV. The first polarisation lies along b and the last nearly perpendicular to the bc plane, 90° apart.", "Up to 9 eV, the mean ε₂, smoothed by 0.1 eV, has 7 peaks, of which the lowest in energy and the most prominent are 3.7 at 2.8 eV, 5.2 at 3.6 eV, 5.3 at 4.2 eV and 5.4 at 5.3 eV.", "Light of 589 nm lies above the direct gap, so the index there is the real part of a complex one, which we haven't tested and which can change fast with the wavelength. The mean index rises by 0.0071 from 656 to 486 nm, for an Abbe number of 246.4, which doesn't count, since the crystal absorbs at or near those wavelengths.", "Sunlight (AM1.5G) offers 13.5 mA/cm² above the band gap of 2.05 eV, of which a film 500 nm thick on a mirror, with no reflection at its front, absorbs 10.2. With only the radiative loss of a perfect absorber with that gap, a film's efficiency would be 16.4%.", "Spin–orbit coupling, which is left out, narrows the band gap by 0.07 eV, and may move the onsets by as much.", "The remaining notes are on the crystal's structure and ground state.", "The crystal's relaxation moved far from the starting structure."]}, "run_times": {"this_property": ["HSE06 single point with band energies (10 atoms, 48 k-points, bands at 3 k-points): 25 s on 16 vCPUs (Intel Xeon).", "r²SCAN+rVV10 single point with independent-particle optics (10 atoms, 60 k-points, 30-point k-mesh for the optics, 121 bands, k·p interpolation between the k-points): 77 s on 4 vCPUs (Intel Xeon).", "r²SCAN+rVV10 single point with independent-particle optics (10 atoms, 60 k-points, 1 k-point for the optics, 29 empty bands): 39 s on 4 vCPUs (Intel Xeon).", "Together these used 14 vCPU-minutes."]}}